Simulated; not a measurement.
{"material": "amorphous In₉₀Mg₁₀ oxide", "nominal_atomic_percent": {"In": 36.73, "Mg": 4.08, "O": 59.18}, "how_its_cells_were_made": "The learned potential PET-MAD-S 1.6 cooled 6 melts of about 98 atoms (starting temperature 3200 to 3400 K) at 69 to 75 K/ps, with its pressure corrected to DFT's, to 45% of their starting temperature, and then to 300 K in a few ps. VASP, in r²SCAN+rVV10 without spin, then relaxed each glass's atoms and volume at 0 K. Springs kept the hot anions from pairing. So fast a quench leaves more disorder than a real glass has, and the composition may really crystallise or unmix.", "cell": "Number 2 of 6. One cell's values scatter about the glass's.", "atoms_in_the_cell": {"In": 36, "Mg": 4, "O": 58}, "structure": {"method": "A learned potential's quench, last relaxed in r²SCAN+rVV10 by our DFT code.", "cubic_cell_side_angstrom": 10.885, "positions_angstrom": {"In": [[9.87, 4.18, 2.41], [7.76, 5.26, 8.39], [4.65, 5.12, 6.73], [6.08, 9.32, 2.22], [4.56, 4.78, 9.96], [10.17, 8.31, 9.65], [5.52, 2.08, 8.07], [5.76, 0.3, 5.12], [9.95, 7.38, 6.36], [8.71, 9.68, 4.38], [2.21, 2.28, 9.05], [3.25, 0.33, 3.09], [2.02, 3.05, 1.42], [1.19, 5.53, 10.51], [6.76, 8.21, 7.28], [2.8, 1.76, 6.01], [10.16, 2.3, 10.59], [4.08, 7.8, 4.79], [7.63, 10.31, 10.15], [3.49, 10.05, 7.8], [0.11, 4.2, 7.22], [8.05, 1.47, 2.4], [4.9, 3.3, 3.01], [10.8, 1.79, 4.56], [7.23, 6.61, 0.35], [9.74, 7.24, 2.59], [8.3, 0.52, 7.26], [4.47, 7.79, 9.78], [2.33, 10.59, 10.65], [7.04, 6.26, 4.11], [4.22, 6.36, 1.97], [7.65, 3.49, 5.57], [1.96, 6.98, 7.39], [1.7, 5.02, 4.29], [1.69, 8.08, 1.48], [10.15, 10.14, 1.6]], "Mg": [[0.08, 10.4, 7.33], [7.03, 3.68, 0.46], [1.22, 9.34, 4.68], [5.1, 1.44, 0.31]], "O": [[6.32, 4.1, 7.35], [5.59, 7.42, 3.28], [5.49, 7.84, 0.75], [0.08, 5.72, 3.2], [2.94, 9.81, 1.58], [8.47, 7.19, 7.81], [4.6, 9.8, 3.96], [5.78, 6.92, 5.97], [1.83, 0.55, 7.61], [5.54, 5.03, 1.02], [8.44, 8.93, 2.34], [6.29, 2.4, 1.82], [0.38, 8.35, 7.89], [3.67, 6.17, 8.37], [8.77, 2.98, 1.12], [3.22, 5.87, 5.5], [0.52, 9.53, 0.08], [10.4, 9.34, 5.61], [3.64, 3.14, 7.53], [6.12, 10.67, 0.66], [7.34, 9.83, 6.07], [9.02, 0.55, 0.45], [5.65, 3.01, 9.99], [9.35, 10.16, 8.62], [3.66, 1.81, 1.69], [6.04, 6.3, 9.36], [0.14, 2.78, 8.76], [1.22, 1.47, 0.09], [7.05, 10.86, 3.51], [10.03, 1.11, 6.36], [0.33, 8.82, 2.94], [4.27, 1.83, 4.4], [6.89, 1.72, 6.2], [0.26, 4.02, 0.67], [8.16, 5.86, 2.25], [1.74, 0.4, 4.56], [0.68, 5.7, 8.58], [5.41, 9.15, 8.46], [0.59, 6.03, 5.97], [2.77, 8.93, 9.38], [2.91, 6.69, 0.29], [3.2, 4.51, 2.73], [8.21, 4.95, 10.32], [0.75, 3.0, 3.1], [9.76, 0.42, 3.29], [2.72, 3.92, 10.38], [1.27, 3.26, 5.71], [8.27, 8.32, 10.5], [3.78, 0.9, 9.65], [8.98, 4.51, 6.81], [10.85, 7.04, 0.54], [2.7, 8.69, 6.15], [7.11, 0.98, 8.87], [8.9, 2.97, 3.97], [6.1, 4.43, 4.45], [4.52, 0.59, 6.77], [8.68, 7.4, 4.65], [2.73, 7.3, 3.19]]}}, "density": {"method": "The volume that VASP's r²SCAN+rVV10 gave after the learned potential's quench.", "known_error": "It was 4% from the measured density (root mean square) in 45 oxide glasses and dense films.", "g_per_cm3": 6.64}, "thermal_conductivity": {"method": "Calculated by the harmonic theory of Allen and Feldman, in r²SCAN+rVV10 without spin, by our plane-wave PAW DFT code. That relaxed the cell's atoms again at its volume, to 0.003 eV/Å, and found its force constants by perturbation theory, at 500 eV and Γ. They were interpolated to 4×4×4 wavevectors, with the long-ranged forces of the Born charges. A mode's diffusivity sums its couplings to the others by the heat flux, and we gave that sum's delta function a Gaussian's standard deviation of 1 meV, which is four spacings of the lower half of the modes. The modes have Bose–Einstein statistics, and the structure is frozen at every temperature. Anharmonicity, the long free paths of sound waves, any electrons' heat and a film's interfaces are left out.", "known_error": "It usually reads low, and it failed its check on films. For about 55 bulk oxide glasses at room temperature, it gave a median 0.8 of the measured value, and 0.65 to 1.1 for eight in ten. About a quarter of those were measured as diffusivities, which we multiplied by our own heat capacities. For 19 oxide and nitride films the median was 0.8 too, but that range was 0.5 to 1.6, and it predicted the changes between one laboratory's films no better than assuming none. In–Zn and In–Ga–Zn oxides read 0.45 to 0.75, and no oxide of Hf or Zr could be checked. Other temperatures are nearly unchecked, and the cold values can be much lower still, as Si₃N₄'s was at 100 K.", "cautions": ["Some of these results are doubtful; see the notes after them."], "at_300_k_w_per_m_k": 0.8, "along_x_y_and_z_at_300_k_w_per_m_k": [0.792, 0.81, 0.798], "by_temperature_w_per_m_k": {"100 K": 0.451, "150 K": 0.594, "200 K": 0.691, "250 K": 0.756, "300 K": 0.8, "400 K": 0.852, "500 K": 0.88, "600 K": 0.896}, "notes_on_the_results": {"cautions": ["In this cell, the Bragg reflections are near or over our limit for a glass, so there may be some crystalline order."]}}, "dielectric_response": {"method": "Perturbation theory in r²SCAN+rVV10 by our DFT code, on a shifted 2×2×2 mesh, with the ions' part from the harmonic modes at Γ. One soft mode can dominate that part in a cell.", "known_error": "These weren't themselves checked against measurements. In 356 oxide cells both constants were a median 2% above those of a method in VASP, whose static constant erred by about 25% against measured oxides. That one was 1.6 to 1.8 times too high for five of nine films with much La or Zr, and only 0.4 to 0.6 of the four highest measured constants, those of Nb₂O₅, SrTa₂O₆, LaLuO₃ and a bismuth borate.", "electronic_dielectric_constant": 4.43, "static_dielectric_constant": 16.0, "mean_born_charges_e": {"In": 3.21, "Mg": 2.15, "O": -2.14}}, "run_times": ["r²SCAN+rVV10 relaxation, perturbation theory with a field and Allen–Feldman sums in our DFT code (98 atoms): 674 s on 16 vCPUs (AMD EPYC)."]}